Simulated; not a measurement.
{"formula": "Mg3ZnO4", "space_group": "P-43m", "property": "point defect", "of": {"defect": "Co on Mg's site"}, "method": {"name": "r²SCAN supercell at one k-point, searched from several starting structures in PBEsol, relaxed in VASP, given its energies by single points in our DFT code, corrected for its size, and set against HSE06's band edges", "program": "VASP 6.6.1 for the supercells' structures, with our DFT code for their energies, our DFT code for the band edges and the permittivity, and pydefect 0.10.1 for the correction", "known_error": "Twenty-nine levels of Ti to Cu, nearly all in tetrahedral semiconductors, were 0.2 eV from measured ones on average, but both in gaps of over 3.5 eV were 0.8 too high; formation energies were 0.5 eV off for Schottky and Frenkel pairs, nearly all in halides, and a like calculation of neutral oxygen vacancies was 0.8 eV off. All those tests but the oxygen vacancies' had VASP's energies for the supercells, and not our DFT code's. The cells weren't relaxed again in our DFT code, which would usually change the energies only slightly. A capture's relaxation and emission peak are more sensitive to that."}, "notes": ["The remaining notes are on the crystal's structure and ground state.", "The gap in r²SCAN is typically 20 to 30% too narrow, by our tests."], "caution": "Some of these results are doubtful; see the notes after them.", "values": {"host_band_gap_eV": 4.45, "stable_charges": [2, 1, 0], "further_charges_may_be_stable": true, "transition_levels": [{"charges": "+2/+1", "above_valence_band_eV": 0.63, "below_conduction_band_eV": 3.82}, {"charges": "+1/0", "above_valence_band_eV": 2.25, "below_conduction_band_eV": 2.2}], "formation_energy_with_fermi_level_at_valence_band_top_eV": {"+2": -2.84, "+1": -2.21, "0": 0.05}, "formation_energy_with_fermi_level_in_mid_gap_eV": 0.02, "growth_for_these_energies": {"favours_the_defect": "most", "chemical_potentials_from_elements_at_0_K_eV": {"Co": 0.0, "Mg": -3.54}, "in_equilibrium_with": ["the phases into which the crystal would decompose, in its place", "elemental Co", "solid MgO from the Materials Project", "solid ZnO from the Materials Project", "solid ZnCo₂O₄ from the Materials Project"]}, "unpaired_electrons": {"+2": 5, "+1": 4, "0": 3}, "capture_of_a_carrier": {"charge_before": 0, "captures": "hole", "zero_phonon_line_eV": 2.25, "relaxation_energy_eV": 0.82, "mean_phonon_energy_meV": 66, "huang_rhys_factor": 12.4, "classical_barrier_to_nonradiative_capture_eV": 0.63, "emission_peak_if_radiative_eV": 1.43, "emission_width_at_300_K_eV": 0.59}}, "structure": {"cell": {"a": 4.557}, "sites": [["Mg", "3c", 0, 0.5, 0.5], ["Zn", "1a", 0, 0, 0], ["O", "4e", 0.2518, 0.2518, 0.2518]], "relaxed_in": "r²SCAN", "starting_structure": "a calculated one from the Alexandria database"}, "ground_state": {"method": "r²SCAN", "program": "our DFT code", "energy_above_hull_meV_per_atom": 107, "magnetic_order": "none"}, "notes_on_the_results": {"notes": ["Charges from +3 to −1 were calculated, in a supercell of 72 atoms whose images lie 10.2 Å apart. There, at one mean-value k-point, away from Γ, VASP relaxed 25 defect structures with PBEsol, and then, with r²SCAN, the best at each charge that the defect held. A relaxation stops, often at its first step in the second functional, once it is predicted to gain under 4 meV more in the first or 8 meV in the second, and that gain is counted. One that runs out of steps may have up to 50 meV left. The size correction (after Kumagai and Oba) uses a static permittivity of 6.3.", "Aligned by the mean electrostatic potential, HSE06's valence-band top lies 0.87 eV below r²SCAN's, and its conduction-band bottom 0.23 eV above r²SCAN's, whose gap is 3.36 eV with the supercell's settings. Unless it is said below, a deep level stays put while those edges move, so its depth changes by that edge's shift.", "The formation energies and levels are from single points in our DFT code with r²SCAN, at the same k-point, on the structures that VASP relaxed: the perfect cell's and the defect's at charges of +3, +2, +1, 0 and −1. The elements' energies are our DFT code's too, as the chemical potentials are. The structures, the spins, the orbitals that decide which states count and the relaxation that follows a capture are VASP's. So are r²SCAN's own gap and band edges above, and the energy by which the perfect crystal traps a carrier, which therefore compares only roughly with the energies here.", "At a charge of +1, with four unpaired electrons and 78% of the atoms' spin on one Co, it has 4 O at 1.89 Å, where Mg had 4 O at 1.97 Å. At a charge of 0, with three unpaired electrons and 91% of the atoms' spin on one Co, it has 4 O at 1.99 Å, where Mg had 4 O at 1.97 Å. At a charge of +2, with five unpaired electrons and 66% of the atoms' spin on one Co, it has 4 O at 1.82 Å, where Mg had 4 O at 1.97 Å.", "These energies put the crystal 107 meV per atom above its competing phases of other formulas, so it is taken as level with them, which narrows the chemical potentials' range or fixes them.", "At a charge of 0 the defect can capture a hole from the valence-band top, which frees 2.25 eV. The atoms then move, by 1.4 amu^½ Å in mass-weighted distance, and give 0.82 eV to phonons, so the emission peaks at 1.43 eV. Of that relaxation, 0.31 eV is the correction for the cell's size, mostly for the ions' polarisation beyond it. The motion and its forces are only those within the cell. By the forces that set off that motion, the phonons' mean energy is 66 meV, and so the Huang–Rhys factor is 12. That makes the band 0.55 eV wide at half its height in the cold, and 0.59 eV at 300 K. The two states' parabolas cross 0.63 eV up, which is the classical barrier to capture without light. Any error in HSE06's gap passes into these energies. Stiff modes rule the phonons' mean energy, so the Huang–Rhys factor is a lower bound. This isn't the light of a transition within Co's own d or f shells, which wasn't calculated. The hole is taken from its band's edge, though by this method it first traps itself in this crystal, by 0.42 eV, which would lower the zero-phonon line by as much. In our tests in GaN, this method's emission peaks were 0.15 to 0.9 eV too low.", "Where Co has a partly filled d or f shell, its levels are less sure, since r²SCAN misplaces such a shell. At a charge of +3 a state with four unpaired electrons lay lowest in PBEsol, but had some of its charge in a band. So the one that was kept, with no unpaired electrons, may be an excited state, and that charge more stable than it seems.", "With the Fermi level at the valence-band top, the formation energy is −1.44 eV at a charge of +3 and 7.19 eV at −1. By these runs those charges are never stable, and in a larger cell the defect may not keep them.", "O₂ is taken as no richer than at 1000 K and 1 bar, and all else is at 0 K. With the Fermi level less than 2.21 eV above the valence-band top its energy is below zero, so it would form until it had pushed the Fermi level back. No growth is in equilibrium with so unstable a crystal. Its own atoms' chemical potentials are on average 0.11 eV higher than those that are used, and one element's may be many times that, which would shift the formation energies, but not the levels.", "The level (+2/+1) lies inside r²SCAN's own valence band, and would leave the gap if it moved with that edge to HSE06's. By this method, the last hole at a charge of +2 is bound hardly more deeply, if at all, than one that traps itself in the perfect crystal, which gains 0.42 eV with its self-interaction avoided. So it may belong or pass to the host, and that charge may not be stable. Only the nearest neighbours are listed, so longer bonds may be left out. HSE06 often makes so wide a gap too narrow, by a few tenths of an eV or, in the widest, by over 2 eV, so levels may lie further from one edge or both than is given, and one just inside the true gap may be missed. The edges' error also passes into the formation energies of charged states, and of those with a shallow or localised carrier.", "The remaining notes are on the crystal's structure and ground state.", "Another structure of this formula, one from the Materials Project in space group Pm-3m, lies 85 meV per atom below the crystal."]}, "run_times": {"this_property": ["Our DFT code, r²SCAN single point (8 atoms, 5×5×5 k-mesh): 5 s on 4 vCPUs (AMD EPYC).", "Our DFT code, HSE06 single point with band energies (8 atoms, 54 k-points, bands at 1 k-point): 9 s on 16 vCPUs (AMD EPYC).", "Our DFT code, r²SCAN single point with band energies (8 atoms, 256 k-points, bands at 4 k-points): 7 s on 4 vCPUs (AMD EPYC).", "Our DFT code, r²SCAN DFPT Γ-point phonons, permittivity and Born charges with their ground state (8 atoms, 5×5×5 k-mesh, further k-points of its own for the field's response): 24 s on 4 vCPUs (AMD EPYC).", "pydefect, finite-size charge corrections, 30 runs: 2 to 3 s each on 4 vCPUs (AMD EPYC), summing to 71 s.", "Our DFT code, r²SCAN single point, 6 runs (72 atoms, 1 k-point): from 42 s to 87 s (spin-polarised) on 4 vCPUs (Intel Xeon), summing to 6.0 min.", "Its runs, timed or not, include those on the perfect crystal, and any on an element, but not those behind its hull of competing phases."]}}